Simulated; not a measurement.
{"formula": "AlIrO4", "space_group": "Cmmm", "property": "magnetic moments under pressure", "method": {"name": "r²SCAN, from cells of slightly less and more volume with the shape and atoms relaxed, at 0 K", "program": "dft", "known_error": "In our tests of r²SCAN on three strongly magnetic metals, the net moment's fall with pressure was within 12% of the measured one in two of them, but three times too small in YFe₂, and in 29 crystals whose d ln m/d ln V was 1 or more, another meta-GGA found no magnetic order in half, and typically differed by a factor of two in the rest."}, "notes": ["The remaining notes are on the crystal's structure and ground state.", "The ground state's two gaps alone don't show whether spin–orbit coupling has inverted the bands.", "Without a U, r²SCAN can turn an insulating oxide or halide with moments into a metal.", "The magnetic orders were compared without spin–orbit coupling, which is strong on Ir, and can change which is lowest.", "r²SCAN can give a metal moments that are too large, or that the real one lacks, and can choose the wrong order."], "caution": "Some of these results are doubtful; see the notes after them.", "structure": {"cell": {"a": 6.226, "b": 6.291, "c": 3.018}, "sites": [["Al", "2a", 0, 0, 0], ["Ir", "2c", 0.5, 0, 0.5], ["O", "4h", 0.1907, 0, 0.5], ["O", "4i", 0, 0.3019, 0]], "relaxed_in": "r²SCAN", "starting_structure": "a calculated one, made by putting other elements into a structure from the Materials Project or the Crystallography Open Database and relaxing it with the learned potential PET-OMat"}, "values": {"log_moment_slope_with_log_volume": 0.34, "hydrostatic_bulk_modulus_GPa": 246}, "ground_state": {"method": "r²SCAN", "program": "dft", "energy_above_hull_meV_per_atom": 41, "magnetic_order": "antiferromagnetic"}, "notes_on_the_results": {"notes": ["With 2% less and more volume (steps of 0.02 in ln V), and the shape and atoms relaxed, in the same magnetic order, the pressure changes by +5.17 and −4.67 GPa, which is a bulk modulus of 246 GPa. Each 1% of volume changes a by 0.32%, b by 0.48% and c by 0.20%.", "The integral of the spin density's size, which is 0.23 μB per atom, changes by −0.77% when squeezed and by +0.61% when stretched, so d ln m/d ln V is 0.34.", "Spin–orbit coupling may invert the bands, and these values, which leave it out, could then be far off.", "The remaining notes are on the crystal's structure and ground state.", "The crystal lies 41 meV per atom above another structure of this formula, one from Alexandria in space group I4_1md.", "By the formula's charges, its Ir has four 5d electrons, and in an octahedron spin–orbit coupling usually leaves such an ion with no moment (J = 0). So the real crystal may well have no moments on Ir, and no order of them. In our tests K₂OsBr₆ and Ba₂YIrO₆ kept their moments even with the coupling, though both are really non-magnetic (Warzanowski et al., doi:10.1103/PhysRevB.108.125120, 2023; and Hammerath et al., arXiv:1707.06027, 2017)."]}, "run_times": {"this_property": ["r²SCAN relaxation in a fixed cell, 6 runs (12 atoms, 720 k-points, spin-polarised): from 12 s (1 step) to 20 s (4 steps) on 16 vCPUs (AMD EPYC), summing to 94 s."]}}